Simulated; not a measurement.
{"formula": "VPd2Pt4", "space_group": "C2/m", "property": "electric field gradients and quadrupole couplings", "method": {"name": "r²SCAN", "program": "our DFT code", "known_error": "These runs use our DFT code's usual PAW data, as the ground state did."}, "notes": ["The gradients are for atoms at rest. Vzz is the tensor's principal value of largest size. A coupling is the size of eQVzz/h, for the isotope's tabulated quadrupole moment Q (Stone, IAEA, INDC(NDS)-0833, 2021). A site's number counts its element's sites in the structure's order.", "Spin–orbit coupling is left out, which can move the gradients at and beside Pt. In our tests it moved some heavy elements' by next to nothing, and Bi's in Bi₂Se₃ by over half.", "The gradients are those of the magnetic state, whose order, uneven filling of the orbitals or slight distortion can give a site a gradient or an asymmetry that the structure's symmetry forbids. Where it makes a site's atoms differ, the largest is given. An NQR line leaves out the hyperfine field of that order, which would split it.", "The remaining notes are on the crystal's structure and ground state.", "r²SCAN can give a metal moments that are too large, or that the real one lacks, and can choose the wrong order."], "caution": "Some of these results are doubtful; see the notes after them.", "structure": {"cell": {"a": 8.712, "b": 3.898, "c": 6.191, "beta": 98.52}, "sites": [["V", "2a", 0, 0, 0], ["Pd", "4i", 0.2862, 0, 0.8641], ["Pt", "4i", 0.1442, 0, 0.4216], ["Pt", "4i", 0.433, 0, 0.28]], "relaxed_in": "r²SCAN", "starting_structure": "a calculated one from the Alexandria database"}, "values": {"sites": {"V": {"Vzz_1e21_V_per_m2": 0.95, "asymmetry": 0.46, "isotope": "51V", "quadrupole_coupling_size_MHz": 1.2, "highest_NQR_line_MHz": 0.251}, "Pd": {"Vzz_1e21_V_per_m2": 3.6, "asymmetry": 0.74, "isotope": "105Pd", "quadrupole_coupling_size_MHz": 57.5, "highest_NQR_line_MHz": 15.9}, "Pt1": {"Vzz_1e21_V_per_m2": 4.38, "asymmetry": 0.01, "Vzz_axis": "along its bonds to Pd and V"}, "Pt2": {"Vzz_1e21_V_per_m2": -6.31, "asymmetry": 0.05, "Vzz_axis": "at 41° to its shortest bond (to Pd)"}}}, "ground_state": {"method": "r²SCAN", "program": "our DFT code", "energy_above_hull_meV_per_atom": 56, "magnetic_order": "ferromagnetic", "kind_of_order_is_decided_in_this_method": false}, "notes_on_the_results": {"notes": ["By Löwdin's projections in our DFT code, Pt1's d orbitals hold 8.97 electrons, and dxy + dx²−y² − (dxz + dyz)/2 − dz² is +0.02, with z along the axis of Vzz; Pt2's d orbitals hold 8.98 electrons, and dxy + dx²−y² − (dxz + dyz)/2 − dz² is −0.02, with z along the axis of Vzz. These counts move charge from anions to cations, so they compare only between sites with like neighbours, and to about 0.03 electron. A positive imbalance makes Vzz more positive, but uneven p orbitals, which aren't counted, often outweigh it.", "The gradient at Pd, Pt1 and Pt2 is what is left of large parts that cancel. In our repeats of gradients over 0.3 × 10²¹ V/m² that passed our other checks, our DFT code's and VASP's sizes differed by over a quarter at 3 of 36 sites of Pd.", "At V and Pd, a coarser mesh of k-points may change the gradient by up to a quarter, or by 0.04 × 10²¹ V/m² where it is small.", "We haven't compared a gradient at Pt1 and Pt2 with measurement, so the known error doesn't cover it.", "The remaining notes are on the crystal's structure and ground state.", "The magnetic order is undecided, since the lowest states are too close to rank with confidence."]}, "run_times": {"this_property": ["Our DFT code, r²SCAN single point with electric field gradients (7 atoms, 4,032 k-points, spin-polarised): 5.1 min on 16 vCPUs (Intel Xeon).", "Our DFT code, r²SCAN single point with electric field gradients on a coarser k-mesh as a check (7 atoms, 1,944 k-points, spin-polarised): 76 s on 16 vCPUs (Intel Xeon).", "Our DFT code, r²SCAN single point, 2 runs (7 atoms, 1,536 k-points, spin-polarised): 92 s to 2.1 min each on 16 vCPUs (AMD EPYC).", "Together these used 2.7 vCPU-hours."]}}